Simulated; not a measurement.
{"formula": "RhPdZn6", "space_group": "P4/mmm", "property": "plasma frequency and Fermi velocity", "method": {"name": "r²SCAN", "program": "The DFT code and BoltzTraP2 26.3.1", "known_error": "In our tests on 28 metals, its plasma frequencies missed the measured ones by 13% in the median and were mostly too high, most of all in the magnets Fe and FeSn, at 1.7 and 2.6 times the measured."}, "notes": ["BoltzTraP2 interpolated the bands from 450 irreducible k-points. The sums over the Fermi surface are at 300 K, without spin–orbit coupling. The plasma frequency is Drude's, unscreened. All electrons are taken to have one mean free path λ, which isn't calculated. Correlations that make electrons heavier are left out."], "values": {"plasma_frequency_eV": 7.2, "rms_fermi_velocity_1e5_m_per_s": 8.86, "resistivity_times_mean_free_path_1e-16_ohm_m2": 8.68, "lowest_plasma_frequency_eV": 7.07, "highest_plasma_frequency_eV": 7.26, "resistivity_times_mean_free_path_along_best_axis_1e-16_ohm_m2": 8.43, "resistivity_times_mean_free_path_along_worst_axis_1e-16_ohm_m2": 9.22}, "structure": {"cell": {"a": 3.783, "c": 7.635}, "sites": [["Rh", "1a", 0, 0, 0], ["Pd", "1b", 0, 0, 0.5], ["Zn", "1c", 0.5, 0.5, 0], ["Zn", "1d", 0.5, 0.5, 0.5], ["Zn", "4i", 0, 0.5, 0.2465]], "relaxed_in": "r²SCAN", "starting_structure": "a calculated one from the Alexandria database"}, "ground_state": {"method": "r²SCAN", "program": "dft", "energy_above_hull_meV_per_atom": 28, "magnetic_order": "none"}, "notes_on_the_results": {"notes": ["The plasma frequency is 7.26 eV in the ab plane and 7.07 along c, with a root mean square of 7.20. On their own k-mesh, these sums have 0.35 states per eV and atom at the Fermi level.", "The resistivity times λ is 8.43 × 10⁻¹⁶ Ω m² in the ab plane and 9.22 along c, with a harmonic mean of 8.68."]}, "run_times": {"this_property": ["r²SCAN single point with band energies, 2 runs (8 atoms, 432 k-points): 13 s (bands at 75 k-points) and 19 s (bands at 175 k-points) on 4 vCPUs (AMD EPYC).", "r²SCAN single point with band energies, 3 runs (8 atoms, 432 k-points): from 9 s (bands at 450 k-points) to 12 s (bands at 320 k-points) on 16 vCPUs (AMD EPYC), summing to 32 s.", "BoltzTraP2, band interpolation and Boltzmann transport, 3 runs (8 atoms, 5 bands): from 14 s (450 irreducible k-points) to 15 s (175 irreducible k-points) on 4 vCPUs (Intel Xeon), summing to 44 s.", "Together these used 14 vCPU-minutes."]}}